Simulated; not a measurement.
{"formula": "Ca2TeSe", "space_group": "R-3m", "property": "dielectric response", "method": {"name": "r²SCAN perturbation theory for the field, and r²SCAN+rVV10 finite displacements for the vibrations, at 0 K", "program": "dft", "known_error": "In our tests against measurements, in r²SCAN, electronic permittivities of main-group and closed-shell compounds were typically 4% too high (65 crystals), and static ones under 20 were 4% off (85, mostly measured at room temperature)."}, "notes": ["The indices and the reflectance, at normal incidence, hold well below the gap and above the vibrations, and the polarisability is by Clausius and Mossotti's relation. A single permittivity is a mean over directions, and the single index and the reflectance follow from the mean electronic permittivity. The principal indices are listed lowest first, and the birefringence is their spread.", "Tensors have x along a and y in the plane of a and b, and a Born tensor is that of the atom at its site's listed position, with a row for each direction of the field.", "The listed frequencies are harmonic, at Γ and transverse, with each degenerate set given once. Stability away from Γ wasn't calculated.", "The values leave out spin–orbit coupling.", "The remaining notes are on the crystal's structure and ground state.", "The gap in r²SCAN+rVV10 is typically 20 to 30% too narrow, by our tests.", "With spin–orbit coupling a gap in r²SCAN+rVV10 is usually too narrow, so it needn't be nearer the real one than the gap without."], "structure": {"cell": {"a": 4.328, "c": 21.281}, "sites": [["Ca", "6c", 0, 0, 0.2445], ["Te", "3a", 0, 0, 0], ["Se", "3b", 0, 0, 0.5]], "relaxed_in": "r²SCAN+rVV10", "starting_structure": "a calculated one from the Alexandria database"}, "values": {"static_permittivity": 11.2, "electronic_permittivity": 5.59, "ionic_permittivity": 5.59, "refractive_index": 2.37, "principal_refractive_indices": [2.357, 2.369, 2.369], "birefringence": 0.012, "reflectance_below_the_gap": 0.165, "electronic_polarisability_Å3_per_formula_unit": 16.6, "static_permittivity_tensor": [[11.2, 0, 0], [0, 11.2, 0], [0, 0, 11.1]], "electronic_permittivity_tensor": [[5.61, 0, 0], [0, 5.61, 0], [0, 0, 5.55]], "born_charges_e": [{"site": "Ca", "mean": 2.35, "tensor": [[2.34, 0, 0], [0, 2.34, 0], [0, 0, 2.36]]}, {"site": "Te", "mean": -2.25, "tensor": [[-2.24, 0, 0], [0, -2.24, 0], [0, 0, -2.28]]}, {"site": "Se", "mean": -2.44, "tensor": [[-2.44, 0, 0], [0, -2.44, 0], [0, 0, -2.45]]}], "infrared_active_frequencies_cm-1": [105, 138, 172, 174], "permittivity_that_each_adds": [0.0, 0.0, 3.73, 1.86], "other_optical_frequencies_cm-1": [151, 242], "highest_polar_longitudinal_frequency_cm-1": 246}, "ground_state": {"method": "r²SCAN+rVV10", "program": "dft", "energy_above_hull_meV_per_atom": 21, "magnetic_order": "none"}, "notes_on_the_results": {"notes": ["Of the 5.59 that the ions add to the mean permittivity, 3.73 comes from the vibration at 172 cm⁻¹ (kinetic energy 70% Ca, 20% Se and 10% Te) and 1.86 from that at 174 cm⁻¹ (71% Ca, 18% Se and 11% Te). The polar vibrations' mean frequency, weighted by what each adds and taken over inverse squares, is 173 cm⁻¹.", "The lowest optical vibration's kinetic energy is 53% Se and 45% Te, and the highest one's 100% Ca.", "The structure's symmetry forbids piezoelectricity."]}, "run_times": {"this_property": ["r²SCAN+rVV10 finite-difference Γ-point phonons with their ground state (4 atoms, 196 k-points): 14 s on 16 vCPUs (AMD EPYC).", "r²SCAN DFPT permittivity and Born charges with their ground state (4 atoms, 196 k-points, further k-points of its own for the field's response): 25 s on 4 vCPUs (AMD EPYC).", "Together these used 5.4 vCPU-minutes."]}}